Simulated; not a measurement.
{"series": "Ions by the loss of O from TeOBrₙ, in the gas", "what_changes": "the number of Br ligands, n", "about": "These values are gathered from the members' own records, and the series may have further members that aren't given here. A pair of members is compared in the methods that have both. The methods disagree on it if two put it in opposite orders, each by more than any stated margin, and it's otherwise too close to tell if one is within that margin. Signs are counted likewise. A percentage is null where the mean size is within the margin. Agreement between methods doesn't show that they're right.", "quantities": [{"quantity": "the threshold at 0 K of dissociative attachment, with the electron on what is lost, in eV", "methods_and_checks": ["A threshold is the least energy that an electron has to bring for the parts at rest, with no barrier or resonance calculated, and a negative one means that the step gives out energy. Single points in PySCF, in a triple-zeta basis with diffuse functions (quadruple zeta for CCSD(T)), on ωB97X-D3(BJ) structures, with a shared spin–orbit shift and, unless the value is vertical, zero-point energy. A member may never have been made. Each ion has the lowest form that any start reached. Other isomers weren't searched for, and may lie lower. Thresholds of attachment aren't checked against measurements."], "members": [{"member": "e⁻ + TeO → Te + O⁻", "ωB97M-V": 2.1, "PBE0-D3(BJ)": 2.32, "r²SCAN-D4": 2.48, "B2GP-PLYP-D3(BJ)": 2.34, "CCSD(T)": 2.28}, {"member": "e⁻ + TeOBr → TeBr + O⁻", "ωB97M-V": 1.91, "PBE0-D3(BJ)": 2.12, "r²SCAN-D4": 2.3, "B2GP-PLYP-D3(BJ)": 2.09, "CCSD(T)": 2.16}, {"member": "e⁻ + TeOBr2 → TeBr2 + O⁻", "ωB97M-V": 1.92, "PBE0-D3(BJ)": 2.13, "r²SCAN-D4": 2.36, "B2GP-PLYP-D3(BJ)": 2.2, "CCSD(T)": 2.23}], "agreement": {"margin": 0.05, "all methods": {"on_each_member's_sign": {"agree": 3, "disagree": 0}, "on_each_pair's_order": {"agree": 1, "disagree": 0, "too_close_to_tell": 2}}, "PBE0-D3(BJ) against ωB97M-V": {"on_each_member's_sign": {"agree": 3, "disagree": 0}, "on_each_pair's_order": {"agree": 2, "disagree": 0, "too_close_to_tell": 1}, "mean_difference": 0.213, "mean_absolute_difference_as_percent_of_the_mean_size": 10.8, "mean_absolute_difference_in_changes_between_members_as_percent_of_their_mean_size": 5.3}, "r²SCAN-D4 against ωB97M-V": {"on_each_member's_sign": {"agree": 3, "disagree": 0}, "on_each_pair's_order": {"agree": 2, "disagree": 0, "too_close_to_tell": 1}, "mean_difference": 0.403, "mean_absolute_difference_as_percent_of_the_mean_size": 20.4, "mean_absolute_difference_in_changes_between_members_as_percent_of_their_mean_size": 31.6}, "B2GP-PLYP-D3(BJ) against ωB97M-V": {"on_each_member's_sign": {"agree": 3, "disagree": 0}, "on_each_pair's_order": {"agree": 2, "disagree": 0, "too_close_to_tell": 1}, "mean_difference": 0.233, "mean_absolute_difference_as_percent_of_the_mean_size": 11.8, "mean_absolute_difference_in_changes_between_members_as_percent_of_their_mean_size": 52.6}, "CCSD(T) against ωB97M-V": {"on_each_member's_sign": {"agree": 3, "disagree": 0}, "on_each_pair's_order": {"agree": 1, "disagree": 0, "too_close_to_tell": 2}, "mean_difference": 0.247, "mean_absolute_difference_as_percent_of_the_mean_size": 12.5, "mean_absolute_difference_in_changes_between_members_as_percent_of_their_mean_size": 68.4}}}, {"quantity": "the threshold at 0 K of dissociative ionisation, in eV", "methods_and_checks": ["A threshold is the least energy that an electron has to bring for the parts at rest, with no barrier or resonance calculated, and a negative one means that the step gives out energy. Single points in PySCF, in a triple-zeta basis with diffuse functions (quadruple zeta for CCSD(T)), on ωB97X-D3(BJ) structures, with a shared spin–orbit shift and, unless the value is vertical, zero-point energy. A member may never have been made. Each ion has the lowest form that any start reached. Other isomers weren't searched for, and may lie lower. The check that follows covers only the members that are marked as within it. On 16 measured thresholds of dissociative ionisation (of halomethanes, three hydrides and three carbonyls), ωB97M-V is off by a mean of 0.25 eV (2.1%), which passes the limit of 3% that was set beforehand, as do its trends."], "members": [{"member": "e⁻ + TeO → Te⁺ + O + 2 e⁻", "ωB97M-V": 12.56, "PBE0-D3(BJ)": 12.67, "r²SCAN-D4": 12.99, "B2GP-PLYP-D3(BJ)": 12.61, "CCSD(T)": 12.53}, {"member": "e⁻ + TeOBr → TeBr⁺ + O + 2 e⁻", "ωB97M-V": 12.11, "PBE0-D3(BJ)": 12.14, "r²SCAN-D4": 12.39, "B2GP-PLYP-D3(BJ)": 12.09, "CCSD(T)": 12.23}, {"member": "e⁻ + TeOBr2 → TeBr2⁺ + O + 2 e⁻", "ωB97M-V": 11.97, "PBE0-D3(BJ)": 11.95, "r²SCAN-D4": 12.21, "B2GP-PLYP-D3(BJ)": 12.07, "CCSD(T)": 12.2}], "agreement": {"margin": 0.05, "all methods": {"on_each_member's_sign": {"agree": 3, "disagree": 0}, "on_each_pair's_order": {"agree": 2, "disagree": 0, "too_close_to_tell": 1}}, "PBE0-D3(BJ) against ωB97M-V": {"on_each_member's_sign": {"agree": 3, "disagree": 0}, "on_each_pair's_order": {"agree": 3, "disagree": 0}, "mean_difference": 0.04, "mean_absolute_difference_as_percent_of_the_mean_size": 0.4, "mean_absolute_difference_in_changes_between_members_as_percent_of_their_mean_size": 22.0}, "r²SCAN-D4 against ωB97M-V": {"on_each_member's_sign": {"agree": 3, "disagree": 0}, "on_each_pair's_order": {"agree": 3, "disagree": 0}, "mean_difference": 0.317, "mean_absolute_difference_as_percent_of_the_mean_size": 2.6, "mean_absolute_difference_in_changes_between_members_as_percent_of_their_mean_size": 32.2}, "B2GP-PLYP-D3(BJ) against ωB97M-V": {"on_each_member's_sign": {"agree": 3, "disagree": 0}, "on_each_pair's_order": {"agree": 2, "disagree": 0, "too_close_to_tell": 1}, "mean_difference": 0.0433, "mean_absolute_difference_as_percent_of_the_mean_size": 0.5, "mean_absolute_difference_in_changes_between_members_as_percent_of_their_mean_size": 20.3}, "CCSD(T) against ωB97M-V": {"on_each_member's_sign": {"agree": 3, "disagree": 0}, "on_each_pair's_order": {"agree": 2, "disagree": 0, "too_close_to_tell": 1}, "mean_difference": 0.107, "mean_absolute_difference_as_percent_of_the_mean_size": 1.0, "mean_absolute_difference_in_changes_between_members_as_percent_of_their_mean_size": 44.1}}}, {"quantity": "the threshold at 0 K of dissociative attachment, with the electron on what remains, in eV", "methods_and_checks": ["A threshold is the least energy that an electron has to bring for the parts at rest, with no barrier or resonance calculated, and a negative one means that the step gives out energy. Single points in PySCF, in a triple-zeta basis with diffuse functions (quadruple zeta for CCSD(T)), on ωB97X-D3(BJ) structures, with a shared spin–orbit shift and, unless the value is vertical, zero-point energy. A member may never have been made. Each ion has the lowest form that any start reached. Other isomers weren't searched for, and may lie lower. Thresholds of attachment aren't checked against measurements."], "members": [{"member": "e⁻ + TeO → Te⁻ + O", "ωB97M-V": 1.66, "PBE0-D3(BJ)": 1.77, "r²SCAN-D4": 2.03, "B2GP-PLYP-D3(BJ)": 1.88, "CCSD(T)": 1.81}, {"member": "e⁻ + TeOBr → TeBr⁻ + O", "ωB97M-V": 1.06, "PBE0-D3(BJ)": 1.21, "r²SCAN-D4": 1.54, "B2GP-PLYP-D3(BJ)": 1.18, "CCSD(T)": 1.2}, {"member": "e⁻ + TeOBr2 → TeBr2⁻ + O", "ωB97M-V": 0.68, "PBE0-D3(BJ)": 0.74, "r²SCAN-D4": 0.99, "B2GP-PLYP-D3(BJ)": 0.85, "CCSD(T)": 0.94}], "agreement": {"margin": 0.05, "all methods": {"on_each_member's_sign": {"agree": 3, "disagree": 0}, "on_each_pair's_order": {"agree": 3, "disagree": 0}}, "PBE0-D3(BJ) against ωB97M-V": {"on_each_member's_sign": {"agree": 3, "disagree": 0}, "on_each_pair's_order": {"agree": 3, "disagree": 0}, "mean_difference": 0.107, "mean_absolute_difference_as_percent_of_the_mean_size": 9.4, "mean_absolute_difference_in_changes_between_members_as_percent_of_their_mean_size": 9.2}, "r²SCAN-D4 against ωB97M-V": {"on_each_member's_sign": {"agree": 3, "disagree": 0}, "on_each_pair's_order": {"agree": 3, "disagree": 0}, "mean_difference": 0.387, "mean_absolute_difference_as_percent_of_the_mean_size": 34.1, "mean_absolute_difference_in_changes_between_members_as_percent_of_their_mean_size": 17.3}, "B2GP-PLYP-D3(BJ) against ωB97M-V": {"on_each_member's_sign": {"agree": 3, "disagree": 0}, "on_each_pair's_order": {"agree": 3, "disagree": 0}, "mean_difference": 0.17, "mean_absolute_difference_as_percent_of_the_mean_size": 15.0, "mean_absolute_difference_in_changes_between_members_as_percent_of_their_mean_size": 10.2}, "CCSD(T) against ωB97M-V": {"on_each_member's_sign": {"agree": 3, "disagree": 0}, "on_each_pair's_order": {"agree": 3, "disagree": 0}, "mean_difference": 0.183, "mean_absolute_difference_as_percent_of_the_mean_size": 16.2, "mean_absolute_difference_in_changes_between_members_as_percent_of_their_mean_size": 12.2}}}]}